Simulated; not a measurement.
{"formula": "CaGe2S4", "space_group": "Pnma", "property": "band gap under pressure", "method": {"name": "r²SCAN, from cells of slightly less and more volume with the shape and atoms relaxed, at 0 K", "program": "dft", "known_error": "In our tests of r²SCAN on nine mostly stiff crystals without moments, the gap's dE/d ln V was on average 1.0 eV from the measured one and its dE/dP 7 meV per GPa, though a soft crystal's error per GPa can be many times that."}, "notes": ["The remaining notes are on the crystal's structure and ground state.", "The gap in r²SCAN is typically 20 to 30% too narrow, by our tests."], "values": {"gap_slope_with_pressure_meV_per_GPa": -70.2, "gap_slope_with_log_volume_eV": 3.17, "least_direct_gap_slope_with_log_volume_eV": 2.53, "hydrostatic_bulk_modulus_GPa": 45.2}, "structure": {"cell": {"a": 13.712, "b": 7.976, "c": 6.215}, "sites": [["Ca", "4c", 0.2297, 0.25, 0.4836], ["Ge", "4a", 0, 0, 0], ["Ge", "4c", 0.4136, 0.25, 0.9038], ["S", "4c", 0.0624, 0.25, 0.7423], ["S", "4c", 0.4119, 0.25, 0.2574], ["S", "8d", 0.1612, 0.5313, 0.2523]], "relaxed_in": "r²SCAN", "starting_structure": "a calculated one from the Alexandria database"}, "ground_state": {"method": "r²SCAN", "program": "dft", "energy_above_hull_meV_per_atom": 59, "band_gap_eV": 1.66, "magnetic_order": "none"}, "notes_on_the_results": {"notes": ["With 2% less and more volume (steps of 0.02 in ln V), and the shape and atoms relaxed, the pressure changes by +0.94 and −0.87 GPa, which is a bulk modulus of 45.2 GPa. Each 1% of volume changes a by 0.43%, b by 0.35% and c by 0.23%.", "The r²SCAN gap changes by −65 meV when squeezed and by +62 meV when stretched, so dE/d ln V is 3.17 eV and dE/dP is −70.2 meV per GPa.", "The least direct gap changes by −53 meV when squeezed and by +49 meV when stretched, so its dE/d ln V is 2.53 eV and its dE/dP is −56.1 meV per GPa."]}, "run_times": {"this_property": ["r²SCAN relaxation in a fixed cell, 6 runs (28 atoms, 60 k-points): from 18 s (1 step) to 39 s (5 steps) on 16 vCPUs, summing to 2.8 min.", "r²SCAN single point with band energies, 3 runs (28 atoms, 18 k-points, bands at 36 k-points): 16 to 19 s each on 16 vCPUs, summing to 54 s.", "Together these used 59 vCPU-minutes."]}}